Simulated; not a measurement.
{"formula": "Ge2SiF8", "space_group": "C2/m", "property": "refractive index and optical absorption", "method": {"name": "r²SCAN+rVV10 by independent particles, moved to HSE06's gap, without excitons, local fields, phonons or spin–orbit coupling", "program": "dft", "known_error": "In our tests on 54 crystals with direct gaps over 1.2 eV, it missed the refractive index measured below the gap by 3% on average, while Abbe numbers were about a quarter too high, and absorption near the edge was often only half the measured."}, "notes": ["Local fields would lower the index and the absorption most for light polarised perpendicular to its chains.", "The onsets rest on HSE06's gap, which is too narrow in such halides, and leave out excitons, which lower a real edge and so take back part of that error. In our tests on five, that gap lay from 1.5 eV under the measured edge of absorption to 0.3 above it.", "Coordinates of k are in the reciprocal axes of the conventional cell.", "The remaining notes are on the crystal's structure and ground state.", "The gap of a halide in r²SCAN+rVV10 is typically 25 to 35% too narrow, by our tests."], "values": {"refractive_index_at_long_wavelengths": 1.55, "electronic_permittivity": 2.4, "refractive_index_at_589_nm": 1.57, "refractive_index_at_589_nm_by_polarisation": {"at 20° from c": 1.54, "at 13° from a": 1.58, "along b": 1.59}, "birefringence_at_long_wavelengths": 0.042, "birefringence_at_589_nm": 0.046, "abbe_number": 44, "onset_of_direct_absorption_at_1_per_μm_eV": 6.37, "onset_above_band_gap_eV": 0.17, "onset_of_direct_absorption_at_10_per_μm_eV": 6.91, "direct_absorption_at_589_nm_per_μm": 0, "efficiency_of_an_ideal_solar_cell_0.5_μm_thick_by_direct_absorption_percent": 0.0}, "structure": {"cell": {"a": 9.039, "b": 6.758, "c": 6.202, "beta": 122.6}, "sites": [["Ge", "4i", 0.308, 0, 0.7526], ["Si", "2a", 0, 0, 0], ["F", "4i", 0.0684, 0, 0.7957], ["F", "4i", 0.4239, 0, 0.1121], ["F", "8j", 0.1511, 0.1767, 0.1808]], "relaxed_in": "r²SCAN+rVV10", "starting_structure": "a calculated one from the Alexandria database"}, "ground_state": {"method": "r²SCAN+rVV10", "program": "dft", "energy_above_hull_meV_per_atom": 38, "magnetic_order": "none"}, "notes_on_the_results": {"notes": ["Every transition is moved up by 0.89 eV, which makes the least direct gap 6.21 eV, as in HSE06. That is also its band gap, to within 0.02 eV.", "The transition across r²SCAN+rVV10's least direct gap, at the zone-boundary point k = (0.5, 0.5, −0.5), is forbidden or nearly so: its Kane energy 2|p|²/m is under 0.01 eV. The first transition at that point whose mean Kane energy is 1 eV or more lies 0.64 eV higher.", "Some polarisation reaches 1 per μm at 6.33 eV, and at 6.79 eV all of them do, a spread of 0.46 eV. The first polarisation lies perpendicular to the ab plane and the last at 22° from a, 66° apart.", "Up to 13 eV, the mean ε₂, smoothed, has 5 peaks, of which the lowest in energy and the most prominent are 3.8 at 7.3 eV, 3.9 at 8.8 eV, 2.2 at 10.0 eV and 1.8 at 11.4 eV."]}, "run_times": {"this_property": ["HSE06 single point with band energies (11 atoms, 36 k-points, bands at 6 k-points): 14 s on 16 vCPUs (AMD EPYC).", "r²SCAN+rVV10 single point with independent-particle optics, 2 runs (11 atoms, 105 k-points): 21 s (1 k-point for the optics, 22 empty bands) and 9.7 min (35 empty bands) on 4 vCPUs (AMD EPYC).", "Together these used 44 vCPU-minutes."]}}